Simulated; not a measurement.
{"formula": "Cu2CdSiSeS3", "space_group": "Cm", "property": "refractive index and optical absorption", "method": {"name": "r²SCAN by independent particles, moved to HSE06's gap, without excitons, local fields, phonons or spin–orbit coupling", "program": "dft", "known_error": "In our tests on 54 crystals with direct gaps over 1.2 eV, it missed the refractive index measured below the gap by 3% on average, while Abbe numbers were about a quarter too high, and absorption near the edge was often only half the measured."}, "notes": ["The onsets share the error of HSE06's gap. In our tests on 80 compounds of Cu or Ag, HSE06 missed the measured gap by 0.35 eV on average, and was usually too narrow.", "The remaining notes are on the crystal's structure and ground state.", "r²SCAN puts Cu's and Ag's filled d levels too high, so such a compound's gap is typically 0.6 to 1.1 eV too narrow, and can close."], "caution": "Some of these results are doubtful; see the notes after them.", "values": {"refractive_index_at_long_wavelengths": 2.55, "electronic_permittivity": 6.52, "refractive_index_at_589_nm": 2.8, "refractive_index_at_589_nm_by_polarisation": {"along b": 2.78, "along c": 2.78, "perpendicular to the bc plane": 2.85}, "birefringence_at_long_wavelengths": 0.051, "birefringence_at_589_nm": 0.079, "abbe_number": null, "onset_of_direct_absorption_at_1_per_μm_eV": 2.17, "onset_above_band_gap_eV": 0.08, "onset_of_direct_absorption_at_10_per_μm_eV": 3.37, "direct_absorption_at_589_nm_per_μm": 0.34, "efficiency_of_an_ideal_solar_cell_0.5_μm_thick_by_direct_absorption_percent": 18.2}, "structure": {"cell": {"a": 7.822, "b": 7.806, "c": 6.472, "beta": 126.49}, "sites": [["Cu", "4b", 0, 0.2357, 0], ["Cd", "2a", 0.4908, 0, 0.4784], ["Si", "2a", 0.9814, 0, 0.4807], ["Se", "2a", 0.3444, 0, 0.7538], ["S", "2a", 0.8946, 0, 0.7396], ["S", "4b", 0.3595, 0.2823, 0.2266]], "relaxed_in": "r²SCAN", "starting_structure": "a calculated one from the Open Quantum Materials Database"}, "ground_state": {"method": "r²SCAN", "program": "dft", "energy_above_hull_meV_per_atom": 14, "magnetic_order": "none"}, "notes_on_the_results": {"notes": ["Every transition is moved up by 0.85 eV, which makes the least direct gap 2.09 eV, as in HSE06. That is also its band gap.", "The transition across r²SCAN's least direct gap, at Γ, is allowed: its Kane energy 2|p|²/m is 2.0 eV, as a mean over polarisations. That is summed over the 2 transitions within about 0.03 eV of the lowest. Another strong transition lies only 0.12 eV higher, and isn't counted.", "Some polarisation reaches 1 per μm at 2.12 eV, and at 2.23 eV all of them do, a spread of 0.11 eV.", "Up to 9 eV, the mean ε₂, smoothed, has peaks of 8.7 at 4.9 eV, 8.2 at 6.5 eV and 7.8 at 7.5 eV.", "Light of 589 nm lies above the direct gap, so the index there is the real part of a complex one, which we haven't tested and which can change fast with the wavelength. The mean index rises by 0.1277 from 656 to 486 nm, for an Abbe number of 14.1, which doesn't count, since the crystal absorbs at or near those wavelengths.", "Sunlight (AM1.5G) offers 12.6 mA/cm² above the band gap of 2.09 eV, of which a film 500 nm thick on a mirror, with no reflection at its front, absorbs 11.1. With only the radiative loss of a perfect absorber with that gap, a film's efficiency would be 18.2%."]}, "run_times": {"this_property": ["HSE06 single point with band energies (8 atoms, 100 k-points, bands at 3 k-points): 63 s on 16 vCPUs (AMD EPYC).", "r²SCAN single point with independent-particle optics, 2 runs (8 atoms, 5×5×5 k-mesh): 18 s (1 k-point for the optics, 12 empty bands) and 4.2 min (32 empty bands) on 4 vCPUs (AMD EPYC).", "Together these used 35 vCPU-minutes."]}}